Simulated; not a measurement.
{"formula": "Y2Ag2Te3Se", "space_group": "Cm", "property": "Seebeck coefficient against doping and temperature", "of": {"carriers": "electrons"}, "method": {"name": "Boltzmann equation at a constant relaxation time, on HSE06's bands with spin–orbit coupling, as our own script fitted them to its levels and r²SCAN's", "program": "The DFT code and BoltzTraP2 26.3.1", "known_error": "In our tests on 16 doped crystals with gaps under 1 eV in r²SCAN, it missed 66 measured coefficients by 20 μV/K in the median, and nine in ten by under 70."}, "notes": ["Each mass is that of one parabolic band with as many electrons and the same conductivity or Seebeck coefficient.", "The values without an axis are for grains of all orientations side by side. In so low a symmetry the axes are the conductivity's principal ones, which are found anew at each doping and temperature.", "While one sign of carrier conducts, the coefficient depends on how the relaxation time changes with energy, and not on its length. The second set of values has scattering in proportion to the density of states, which in doped crystals missed measurements by more, nearly always falling short, and sometimes had the wrong sign.", "Doping only moves the Fermi level in the static crystal's bands, which is crude at 10²¹ per cm³. Phonon drag and polarons are left out, and whether the crystal can be so doped or so heated isn't calculated.", "The remaining notes are on the crystal's structure and ground state.", "r²SCAN+rVV10 puts Cu's and Ag's filled d levels too high, so such a compound's gap is typically 0.6 to 1.1 eV too narrow, and can close."], "caution": "Some of these results are doubtful; see the notes after them.", "structure": {"cell": {"a": 9.727, "b": 10.187, "c": 4.517, "beta": 90.65}, "sites": [["Ag", "4b", 0, 0.2469, 0], ["Y", "2a", 0.2513, 0, 0.184], ["Y", "2a", 0.7235, 0, 0.7722], ["Te", "2a", 0.9422, 0, 0.2703], ["Te", "4b", 0.2483, 0.2047, 0.6934], ["Se", "2a", 0.5408, 0, 0.2542]], "relaxed_in": "r²SCAN+rVV10", "starting_structure": "a calculated one from the Open Quantum Materials Database"}, "values": {"net_doping_per_cm3": [1e+18, 1e+19, 1e+20, 1e+21], "seebeck_coefficient_microvolt_per_K": {"300 K": [-500, -302, -117, -39], "600 K": [-578, -380, -188, -77], "900 K": [-634, -438, -246, -111]}, "seebeck_coefficient_with_scattering_by_density_of_states_microvolt_per_K": {"300 K": [-473, -277, -94, 4], "600 K": [-539, -341, -146, -6], "900 K": [-572, -379, -183, -25]}, "seebeck_coefficient_by_axis_microvolt_per_K": {"best conducting": {"300 K": [-507, -309, -121, -40], "600 K": [-584, -386, -194, -75], "900 K": [-639, -442, -249, -104]}, "second": {"300 K": [-486, -290, -109, -26], "600 K": [-564, -366, -176, -59], "900 K": [-616, -420, -228, -95]}, "third": {"300 K": [-513, -315, -123, -75], "600 K": [-590, -392, -200, -138], "900 K": [-669, -478, -291, -182]}}, "conductivity_over_relaxation_time_1e18_per_ohm_m_s": {"300 K": [0.043, 0.44, 4.5, 38], "600 K": [0.044, 0.44, 4.4, 37], "900 K": [0.042, 0.42, 4.2, 35]}, "conductivity_over_relaxation_time_by_axis_1e18_per_ohm_m_s": {"best conducting": {"300 K": [0.075, 0.76, 8.3, 76], "600 K": [0.081, 0.81, 8.2, 73], "900 K": [0.079, 0.79, 7.9, 69]}, "second": {"300 K": [0.047, 0.46, 4.4, 29], "600 K": [0.043, 0.43, 4.1, 27], "900 K": [0.038, 0.38, 3.7, 26]}, "third": {"300 K": [0.0079, 0.08, 0.91, 9.0], "600 K": [0.0087, 0.088, 0.9, 10], "900 K": [0.0094, 0.094, 0.96, 12]}}, "undoped_seebeck_coefficient_microvolt_per_K": {"600 K": 183, "900 K": 87}, "undoped_seebeck_coefficient_with_scattering_by_density_of_states_microvolt_per_K": {"600 K": 767, "900 K": 482}, "undoped_seebeck_coefficient_by_axis_microvolt_per_K": {"best conducting": {"600 K": -163, "900 K": -172}, "second": {"600 K": 271, "900 K": 175}, "third": {"600 K": 832, "900 K": 556}}, "undoped_conductivity_over_relaxation_time_1e18_per_ohm_m_s": {"600 K": 2.6e-05, "900 K": 0.0025}, "undoped_conductivity_over_relaxation_time_by_axis_1e18_per_ohm_m_s": {"best conducting": {"600 K": 3.6e-05, "900 K": 0.0035}, "second": {"600 K": 2.8e-05, "900 K": 0.0026}, "third": {"600 K": 1.5e-05, "900 K": 0.0015}}, "undoped_carriers_of_each_sign_per_cm3": {"600 K": 240000000000000.0, "900 K": 2.5e+16}, "fermi_level_above_the_conduction_band_bottom_eV": {"300 K": [-0.09, -0.02, 0.07, 0.34], "600 K": [-0.22, -0.1, 0.04, 0.32], "900 K": [-0.38, -0.2, -0.01, 0.29]}, "conductivity_mass_in_electron_masses": {"300 K": [0.65, 0.65, 0.62, 0.74], "600 K": [0.64, 0.64, 0.64, 0.76], "900 K": [0.67, 0.67, 0.68, 0.79]}, "seebeck_mass_in_electron_masses": {"300 K": [1.1, 1.0, 0.94, 1.3], "600 K": [0.96, 0.96, 0.94, 1.3], "900 K": [1.0, 1.0, 1.0, 1.4]}, "highest_power_factor_over_relaxation_time_1e10_W_per_m_K2_s": {"300 K": 6.5, "600 K": 22, "900 K": 44}, "doping_at_that_power_factor_per_cm3": {"300 K": 7e+19, "600 K": 1e+21, "900 K": 1e+21}, "seebeck_coefficient_at_that_power_factor_microvolt_per_K": {"300 K": -148, "600 K": -77, "900 K": -111}, "with_a_coefficient_of_at_least_100_microvolt_per_K": {"highest_power_factor_over_relaxation_time_1e10_W_per_m_K2_s": {"600 K": 17}, "doping_at_that_power_factor_per_cm3": {"600 K": 4e+20}, "seebeck_coefficient_at_that_power_factor_microvolt_per_K": {"600 K": -101}}, "gap_of_these_bands_eV": 1.23}, "ground_state": {"method": "r²SCAN+rVV10", "program": "dft", "energy_above_hull_meV_per_atom": 26, "magnetic_order": "none"}, "notes_on_the_results": {"notes": ["The bands are r²SCAN's, corrected by a fit to HSE06's own levels at 39 k-points. Near the edges the fit misses a point that is left out of it by about 3 meV, on average.", "The bands have a gap of 1.23 eV, against a gap of 0.90 eV in r²SCAN with spin–orbit coupling.", "Within 0.3 eV of their bottom, the conduction bands have minima at Γ (one valley) and at the zone-boundary point k = (0.5, 0.5, −0.5) (2 valleys, 0.29 eV higher). Here k is in the reciprocal axes of the conventional cell. Valleys with a barrier of under 15 meV between them count as one. Where two bands cross, the interpolation can make the crossing look like a valley.", "The sums count the calculated bands' states within 1.2 eV of the band edges, with BoltzTraP2's limit on the Fermi function's argument (fd._FD_XMAX) set to 60. For the second set, our script finds the mean squared velocity at each energy in bins of 0.005 meV, on up to eight randomly shifted k-meshes.", "BoltzTraP2 interpolated the bands from 319 k-points that symmetry leaves distinct, and misses further points near the edges by about 1 meV. As a check, the sums were repeated with those further points in the interpolation, with other random shifts. That changes the given tables of Seebeck coefficients and conductivities by 1% or less, with a coefficient's size taken as at least 86 μV/K and at most 500.", "The undoped values hang on the gap, and the coefficient above all on the assumption that electrons and holes have the same relaxation time. At 600 and 900 K they hold only for a perfect crystal, since a real one's defects can outnumber so few carriers. At 300 K so few carriers cross the gap that they aren't given.", "The highest power factor is sought among the dopings of 10¹⁷ to 10²¹ per cm³ that give the coefficient the carriers' own sign, and leave the Fermi level within 0.5 eV of the gap. At 600 and 900 K it is still rising at one of those limits. At 600 K its coefficient is under 100 μV/K in size, so the carriers' own conduction of heat would leave a poor thermoelectric."]}, "run_times": {"this_property": ["r²SCAN single point, 2 runs (8 atoms): 12 s (48 k-points) and 24 s (168 k-points) on 4 vCPUs (AMD EPYC).", "r²SCAN single point with band energies (8 atoms, 120 k-points, bands at 150 k-points): 20 s on 16 vCPUs (AMD EPYC).", "r²SCAN single point with band energies (8 atoms, 120 k-points, bands at 5 k-points): 20 s on 4 vCPUs (AMD EPYC).", "r²SCAN+SOC single point with band energies, 6 runs (8 atoms, 80 k-points): from 10 s (bands at 9 k-points) to 1.7 min (bands at 79 k-points) on 16 vCPUs, summing to 4.4 min.", "Gaussian-process model of a hybrid's correction to the bands, 3 runs: 2 s each on 4 vCPUs (AMD EPYC), summing to 6 s.", "HSE06+SOC single point with band energies, 2 runs (8 atoms, 16 k-points, light settings): 2.2 min (bands at 18 k-points) and 2.4 min (bands at 12 k-points) on 16 vCPUs (AMD EPYC).", "BoltzTraP2, band interpolation and Boltzmann transport, 2 runs (8 atoms, 16 bands): 29 s (319 irreducible k-points) and 35 s (343 irreducible k-points) on 4 vCPUs (Intel Xeon).", "BoltzTraP2, band interpolation and search for valleys (8 atoms, 16 bands, 319 irreducible k-points): 4 s on 4 vCPUs (AMD EPYC).", "Together these used 2.6 vCPU-hours."]}}